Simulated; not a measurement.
{"formula": "InP", "space_group": "F-43m", "property": "the band gap in LAK, TASK, mTASK or HLE17, semilocal stand-ins for a hybrid", "method": {"name": "a meta-GGA made for gaps, starting from the crystal as relaxed in r²SCAN+rVV10", "program": "VASP 6.6.1", "settings": {"functional": "HLE17"}, "run_in": "HLE17", "in_general": "Each meta-GGA is self-consistent on the ground state's structure and magnetic order, without spin–orbit coupling. In our tests against measured gaps, mean errors for s–p semiconductors and wide-gap insulators were: TASK +0.1 and −0.5 eV, mTASK +0.4 and +0.5, LAK −0.2 and −2.4, HLE17 −0.3 and −1.7, and r²SCAN −0.6 and −2.5. All were low for oxides with empty d shells, and TASK averaged −0.7 in oxides and fluorides. VASP gives the levels, and our own scripts find the band edges. Any check in GPAW calls Libxc through a wrapper of our own for LAK and HLE17, and makes some of its PAW files afresh.", "caveats": ["HLE17's authors scaled its exchange and correlation empirically, partly to match semiconductors' measured band gaps, and this crystal may have been among those used."]}, "structure": {"cell": {"a": 5.886}, "sites": [["In", "4a", 0, 0, 0], ["P", "4c", 0.25, 0.25, 0.25]], "relaxed_in": "r²SCAN+rVV10", "starting_structure": "a measured one from the Crystallography Open Database"}, "values": {"band_gap_in_HLE17_in_eV": 0.98, "excess_of_the_least_direct_gap_over_the_band_gap_in_HLE17_in_eV": 0}, "notes_on_the_results": {"notes": ["Band gap in HLE17, by VASP, on the structure that r²SCAN+rVV10 gave: 0.98 eV, direct, at Γ.", "Band gap in r²SCAN+rVV10 itself, by our DFT code in the ground state: 1.06 eV, direct, at Γ."]}, "run_times": {"this_calculation": ["VASP, HLE17 ground state and band-edge search (2 atoms, 6×6×6 k-mesh): 47 s on 16 vCPUs (AMD EPYC)."]}}